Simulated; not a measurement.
{"series": "Scattering at IrAl(110), with adsorbed oxygen", "what_changes": "its amount", "about": "These values are gathered from the members' own records, and the series may have further members that aren't given here. A pair of members is compared in the methods that have both. The methods disagree on it if two put it in opposite orders, each by more than any stated margin, and it's otherwise too close to tell if one is within that margin. Signs are counted likewise. A percentage is null where the mean size is within the margin. Agreement between methods doesn't show that they're right.", "quantities": [{"quantity": "drift_lost", "methods_and_checks": ["Plane-wave PAW DFT in the DFT code gave the probabilities with which the face reflects each Bloch state at the Fermi level of a half-infinite crystal into each other one. Boltzmann's equation then gave what that costs a current along the face, with the crystal's own band velocities and one mean free path for all states. Nothing is fitted. Structures were relaxed in r²SCAN (with rVV10 under a sheet), in cells about 1 nm wide, but for steps and ordered layers. A learned potential first relaxed any defects and roughness, and annealed or melted any cover that was laid at random, which may have ordered. All methods share those structures. Faces and their endings were chosen by their geometry, and not by their energies. drift_lost is 0 for a face that keeps every electron's velocity along it, and 1 for a diffuse one, and it passes 1 where electrons are turned back. One minus it is the specularity that gives a thick film the same resistivity under Fuchs' boundary condition on this crystal's own Fermi surface. That isn't the one that the free-electron formula would fit, nor the share that keeps its wavevector. The added resistivity times the thickness is for one such face on a film that is much thicker than the mean free path, and doesn't depend on that path. Both are means over the current's directions in the face, unless one is named. A point defect's cross-section is the rise in drift_lost over the flat bare face's, times the area for each defect. The atoms are frozen. Left out are roughness on scales beyond the cell, any conduction by surface states or by a covering layer itself, collisions while an electron lingers at the face, and a thin film's own quantised bands. This method missed its lab check. The main method differed from 14 measured rises in resistivity of thin single-crystal films, of 6 elemental metals, by a factor of 1.8 on average (all too low), with a guessed roughness or cover and the other face diffuse. In the one magnet it was over fourfold too low. It differed from 12 measured effects of covering or roughening a face by a factor of 2.0 on average, and on differences between one metal's covers did hardly better than predicting none. Nearly all of those measurements are from one laboratory. No compound has a firm check. Earlier calculations of scattering at faces missed too. For adsorbates in eight small cells, a cutoff of 570 eV, a thicker slab and a denser self-consistent mesh each moved drift_lost by at most 1.5%, four times the summed k-points by at most 3% (but one bare face's by 7%), and a deeper and finer relaxation by at most 6%. Cells 1.5 times as wide moved it by at most 3% for four rough faces and by +13% for an oxidised one, and raised four lone adsorbates' cross-sections by 0 to 23%. A smearing of 0.2 eV can itself change a face's reflections. Quantum wave packets, in tight-binding models fitted to DFT, were run on wide unrelaxed films 4 to 10 nm thick, with a lifetime of 15 fs. Their rise over the bulk's resistivity was the following multiple of this model's for the same finite film: 1.07 to 1.4 for rough Cu(111) and Cu(100), 1.4 to 1.6 for rough Rh(111), 1.6 to 2.4 for rough Mo(100), 0.8 to 0.9 for flat Cu(111), 1.2 to 1.3 for flat Rh(111), and 1.6 to 1.9 for flat Mo(100). On flat Cu(100) they gave a rise of 2 to 4%, where this model gives under 0.5%."], "members": [{"member": "flat and bare", "r²SCAN": 0.248, "PBEsol": 0.233, "LAK": 0.285, "PBEsol+SOC": 0.193}, {"member": "one adsorbed O in the cell", "note": "It has one in each 101 Å². Its own record has a doubt.", "r²SCAN": 0.347, "PBEsol": 0.337, "LAK": 0.363, "PBEsol+SOC": 0.266}, {"member": "about 4 O atoms on each nm², laid at random and annealed", "note": "Its own record has a doubt."}, {"member": "about 8 O atoms on each nm², laid at random and annealed", "note": "Its two samples' drift_lost differs by 0.07. Its own record has a doubt."}, {"member": "about 16 O atoms on each nm², laid at random and annealed", "note": "Its two samples' drift_lost differs by 0.10. Its own record has a doubt."}]}]}